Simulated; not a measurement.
{"formula": "RbSc(SeO3)(SeO4)", "space_group": "R-3m", "property": "relaxed structure and formation energy", "method": {"name": "r²SCAN", "program": "dft", "known_error": "On oxides and halides in our tests, it missed measured formation enthalpies by 0.07 eV per atom and volumes by 1% on average. Its competing phases and elements may have used any of our builds. Put on one zero, their energies agreed within 0.13 meV per atom in nine of ten, but about one magnetic run in fifty ended in another state."}, "notes": ["A learned potential took the relaxation's first steps, and DFT finished it. No distortion of lower symmetry was looked for, except any that an order of spins or orbitals brings, so the crystal may be unstable against one.", "The hull is built from a list of measured and predicted phases of these elements, in the same method. Most of those were relaxed by a learned potential and then loosely by DFT, which in a few left the potential's cell as it was.", "In our tests the cohesive energies of 22 transition metals missed by 0.4 eV per atom on average, and a compound carries its elements' errors in proportion.", "A label such as Rb1 counts that element's sites, in the structure's order.", "The formation energy is relative to bcc Rb, hcp Sc (ferromagnetic in r²SCAN, unlike the real metal; the moments lower that metal by about 40 meV per Sc atom), trigonal Se and O₂ molecules.", "Our list of phases has no other structure of this formula, so none was compared.", "The gap in r²SCAN is typically 20 to 30% too narrow, by our tests."], "values": {"formation_energy_eV_per_atom": -1.761, "energy_above_hull_meV_per_atom": 0, "cohesive_energy_eV_per_atom": 4.46, "band_gap_eV": 4.44, "gap_is_direct": false, "least_direct_gap_eV": 4.59, "density_g_per_cm3": 3.62, "volume_Å3_per_atom": 16.7, "magnetic_order": "none", "dimensions_of_bonding": 3, "is_polar": false, "nearest_neighbours_Å": {"Se–O": 1.61, "Sc–O": 2.05, "Rb–O": 3.11}, "neighbours": {"Rb1": "12 O (6 at 3.11 and 6 at 3.25 Å)", "Rb2": "12 O at 3.28 Å", "Sc": "6 O (3 at 2.05 and 3 at 2.15 Å) [ScO₆ octahedron, angles 85 to 93°]", "Se1": "3 O at 1.70 Å [SeO₃ trigonal pyramid]", "Se2": "4 O (1 at 1.61 and 3 at 1.65 Å) [SeO₄ tetrahedron]", "O1": "1 Se at 1.61 Å and 3 Rb at 3.25 Å", "O2": "1 Se at 1.70 Å, 1 Sc at 2.05 Å (Se–O–Sc 119°) and 2 Rb at 3.28 Å", "O3": "1 Se at 1.65 Å, 1 Sc at 2.15 Å (Se–O–Sc 162°) and 1 Rb at 3.11 Å"}, "shortest_distances_of_other_pairs_Å": {"Rb–Sc": 3.96}, "lowest_mixture_of_other_formulas": [{"formula": "RbSc(SeO4)2", "space_group": "P-3", "share_of_atoms": 0.545, "formation_energy_eV_per_atom": -1.653, "structure_is_from": "Alexandria"}, {"formula": "RbSc(SeO3)2", "space_group": "P6_3mc", "share_of_atoms": 0.455, "formation_energy_eV_per_atom": -1.889}], "energy_above_that_mixture_meV_per_atom": -1}, "structure": {"cell": {"a": 5.587, "c": 40.783}, "sites": [["Rb", "3a", 0, 0, 0], ["Rb", "3b", 0, 0, 0.5], ["Sc", "6c", 0, 0, 0.0972], ["Se", "6c", 0, 0, 0.228], ["Se", "6c", 0, 0, 0.3833], ["O", "6c", 0, 0, 0.3438], ["O", "18h", 0.156, 0.844, 0.7912], ["O", "18h", 0.1597, 0.8403, 0.6024]], "relaxed_in": "r²SCAN", "before_relaxation": {"source": "a guess, made by putting other elements into another crystal's structure, and relaxing or resizing it with learned potentials", "space_group": "R-3m", "cell": {"a": 5.572, "c": 41.706}, "sites": [["Rb", "3a", 0, 0, 0], ["Rb", "3b", 0, 0, 0.5], ["Sc", "6c", 0, 0, 0.0972], ["Se", "6c", 0, 0, 0.2275], ["Se", "6c", 0, 0, 0.3844], ["O", "6c", 0, 0, 0.3457], ["O", "18h", 0.1568, 0.8432, 0.7912], ["O", "18h", 0.1605, 0.8395, 0.6018]]}}, "notes_on_the_results": {"notes": ["Through its 6 O, Sc shares corners with 6 Se. Through its 3 O, Se1 shares corners with 3 Sc. Through its 4 O, Se2 shares corners with 3 Sc. That count leaves out Rb.", "The relaxed crystal is itself among the listed phases, one built by analogy with a form of RbFeSe₂O₇.", "No moments survive from a start with parallel spins.", "The band gap is indirect, from a point near k = (0.27, 0.27, 0) to Γ. The least direct gap lies at Γ. Here k is in the reciprocal axes of the conventional cell."]}, "run_times": {"relaxation_and_ground_state": ["The learned potential PET-MAD, first guess at the structure, which DFT may not use (22 atoms): 18 s on 4 vCPUs (AMD EPYC).", "r²SCAN single point, 2 runs (22 atoms): 14 s (121 k-points) and 21 s (32 k-points, spin-polarised) on 4 vCPUs (Intel Xeon).", "r²SCAN relaxation (22 atoms, 32 k-points, 6 steps): 8 s on 16 vCPUs (AMD EPYC).", "r²SCAN single point with band energies, 2 runs (22 atoms, 32 k-points): 5 s (bands at 45 k-points) and 13 s (bands at 40 k-points) on 16 vCPUs.", "Together these used 10 vCPU-minutes."]}}